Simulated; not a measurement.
{"formula": "NpC", "space_group": "R-3m", "property": "magnetic ground state among collinear orders", "method": {"name": "r²SCAN", "program": "dft", "known_error": "On compounds of Ce, Yb and the actinides in our tests, it told rightly whether a magnet has a net moment or is an antiferromagnet in 29 of 41, and gave moments to 30 of 43 that have no magnetic order."}, "notes": ["The moments are spins alone, and a site's is that within a sphere whose radius is about 0.4 of its atom's shortest bond.", "The values with spin–orbit coupling rest on a further run, with no atom moved and the spins started along c. All the others leave it out.", "The polarisation is averaged over about 0.1 eV.", "A partly filled 5f shell has several states in r²SCAN, and a calculation can end in one that is up to 0.1 eV per atom above the lowest, with another gap and another ranking of the magnetic orders. In our tests, r²SCAN's volumes for metals with moments on uranium, plutonium or americium ran from 6% too small to 15% too large. An order of the 5f electrons can distort a crystal far more here than it really does: in our tests it strained a cubic one by 3.5%.", "The moments on neptunium are the spins alone, without the orbital moment, which opposes the spin and is usually as large or larger. The real moments on neptunium, and their order, may be quite different, and in many such metals they vanish.", "DFT can miss strong correlation in the 5f bands of neptunium, so the real states at the Fermi level may be quite different.", "r²SCAN can give a metal moments that are too large, or that the real one lacks, and can choose the wrong order."], "caution": "Some of these results are doubtful; see the notes after them.", "structure": {"cell": {"a": 3.494, "c": 9.084}, "sites": [["Np", "3a", 0, 0, 0], ["C", "3b", 0, 0, 0.5]], "relaxed_in": "r²SCAN", "starting_structure": "a calculated one from the Materials Project"}, "values": {"magnetic_order": "ferromagnetic", "kind_of_order_is_decided_in_this_method": false, "net_moment_μB_per_formula_unit": 3.03, "magnetisation_T": 1.1, "site_moments_μB": {"Np": 2.71, "C": -0.29}, "spin_polarisation_at_fermi_level_percent": 46, "with_spin_orbit": {"sizes_of_spin_moments_μB": {"Np": 2.53, "C": 0.25}, "net_spin_moment_μB_per_formula_unit": 2.86}, "without_it_on_the_same_k_points": {"sizes_of_spin_moments_μB": {"Np": 2.71, "C": 0.29}, "net_spin_moment_μB_per_formula_unit": 3.03}, "list_of_orders_from_another_structure_or_filling": [{"order": "spins opposed in 2/3 of the Np–Np pairs at 3.58 Å and none at 5.07 Å", "energy_meV_per_magnetic_atom": -32}, {"order": "spins opposed in 2/3 of the Np–Np pairs at 3.58 Å and 1/3 at 5.07 Å", "energy_meV_per_magnetic_atom": -21}, {"order": "spins opposed in half of the Np–Np pairs at 3.58 Å and all at 5.07 Å", "energy_meV_per_magnetic_atom": -3.7}, {"order": "parallel spins", "energy_meV_per_magnetic_atom": 0}]}, "measured": ["Measured on NpC (NaCl type, Fm-3m): ordered moment 2.1 μB (for Np).", "Measured on NpC (Fm-3m): saturation moment per atom 0.7 μB.", "Measured on NpC (NaCl type, Fm-3m): saturation moment per atom 1.1 μB (extrapolated to 0 K)."], "ground_state": {"method": "r²SCAN", "program": "dft", "energy_above_hull_meV_per_atom": 116}, "notes_on_the_results": {"notes": ["By their coarse meshes of k-points, the list's energies can be several meV off.", "The crystal's relaxation began in space group Fm-3m with 2 atoms in the primitive cell, and didn't keep that symmetry.", "The magnetic order is undecided, since an order that lay near or below parallel spins in rougher runs has no final run on this structure. The values are for the lowest that has one.", "This is the lowest state found from six collinear starts. The list's distances and energies, per Np, are from rougher runs with fewer k-points, on the structure to which parallel spins first relaxed. With the two compared states relaxed and with the full k-points, the best other state (spins opposed in 1/4 of the pairs at 3.58 Å and half at 5.07 Å) lies 37 meV per Np higher. The list leaves out further states, from +1.8 up.", "Parallel spins gain 73 meV per Np by a distortion that changes the crystal's symmetry, to which an opposed order led. Much of that gain may come from another filling of the f orbitals, and not from the atoms' moves.", "Another order, which lay 32 meV per Np below parallel spins in the rougher runs, has no final run on this state's structure. So their lead may be smaller.", "The list is from before parallel spins gained 73 meV per Np, so its differences hold much of that gain, and aren't couplings of the spins.", "Spin–orbit coupling takes the ground state's density of states at the Fermi level from 0.67 to 0.88 per eV per atom. So large a change may come from a sharp peak, and is then unreliable."]}}